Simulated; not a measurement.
{"formula": "Rb2GeI2Cl2", "space_group": "I4/mmm", "property": "Bader charges", "method": {"name": "r²SCAN+rVV10, with Bader's analysis of the density", "program": "our DFT code", "known_error": "In our tests on over 100 crystals, our DFT code's and VASP's mean charges of an element differed by 0.01 e in the median, and by about 0.3 e at most, in perchlorates, where our DFT code's match a calculation with all the electrons."}, "notes": ["A Bader charge is not an oxidation state: in a salt it's usually smaller, and in an alloy it also counts how the atoms share the space.", "Our own script averages the atoms' charges, and gives any maximum of the density on a bond between two like atoms of a non-metal or metalloid to those atoms.", "The values leave out spin–orbit coupling.", "The remaining notes are on the crystal's structure and ground state.", "The gap of a halide in r²SCAN+rVV10 is typically 25 to 35% too narrow, by our tests."], "values": {"mean_charges_e": {"Rb": 0.85, "Ge": 1.03, "I": -0.66, "Cl": -0.7}, "mean_basin_volumes_Å3": {"Rb": 28.7, "Ge": 16.7, "I": 56.2, "Cl": 29.6}}, "structure": {"cell": {"a": 5.241, "c": 17.941}, "sites": [["Rb", "4e", 0, 0, 0.372], ["Ge", "2a", 0, 0, 0], ["I", "4e", 0, 0, 0.1671], ["Cl", "4c", 0, 0.5, 0]], "relaxed_in": "r²SCAN+rVV10", "starting_structure": "a calculated one from the Open Quantum Materials Database"}, "ground_state": {"method": "r²SCAN+rVV10", "program": "our DFT code", "energy_above_hull_meV_per_atom": 0, "magnetic_order": "none"}, "run_times": {"this_property": ["Our DFT code, r²SCAN+rVV10 single point with Bader charges (7 atoms, 147 k-points): 9 s on 4 vCPUs (AMD EPYC)."]}}